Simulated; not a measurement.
{"formula": "Sc2TiSe4", "space_group": "C2/m", "property": "effective masses", "method": {"name": "r²SCAN without spin–orbit coupling or phonons, as the bare bands' conductivity masses, averaged over each edge's carriers at 300 K", "program": "The DFT code and BoltzTraP2 26.3.1", "known_error": "We have no test on magnets, whose masses depend strongly on the functional."}, "notes": ["A carrier's mass is the harmonic mean over directions.", "The distance to the next band is the least at one k-point, among the states within 0.1 eV of the edge.", "The masses are averaged over magnetic domains.", "The moments are held in their order, which a real crystal may have lost at 300 K. Another order, even of nearly the same energy, can halve or double a heavy mass.", "The remaining notes are on the crystal's structure and ground state.", "r²SCAN can choose the wrong magnetic order, or give one to a crystal that really has none."], "caution": "Some of these results are doubtful; see the notes after them.", "values": {"electron_mass_mₑ": 1.3, "electron_masses_by_direction_mₑ": {"at 8° from c": 0.83, "along b": 1.6, "at 8° from the normal to the bc plane": 1.9}, "electron_density_of_states_mass_mₑ": 2.4, "effective_density_of_conduction_states_at_300_K_per_cm3": 9.1e+19, "distance_to_the_next_conduction_band_of_its_spin_eV": 0.03, "hole_mass_mₑ": 1.4, "hole_masses_by_direction_mₑ": {"along b": 1.0, "at 6° from a": 1.2, "at 6° from the normal to the ab plane": 2.5}, "hole_density_of_states_mass_mₑ": 1.7, "effective_density_of_valence_states_at_300_K_per_cm3": 5.3e+19, "distance_to_the_next_valence_band_of_its_spin_eV": 0.18}, "structure": {"cell": {"a": 14.099, "b": 3.819, "c": 6.72, "beta": 118.8}, "sites": [["Sc", "4i", 0.2591, 0, 0.2444], ["Ti", "2a", 0, 0, 0], ["Se", "4i", 0.1195, 0, 0.7948], ["Se", "4i", 0.3711, 0, 0.7128]], "relaxed_in": "r²SCAN", "starting_structure": "a calculated one from the Alexandria database"}, "ground_state": {"method": "r²SCAN", "program": "dft", "energy_above_hull_meV_per_atom": 20, "magnetic_order": "antiferromagnetic"}, "notes_on_the_results": {"notes": ["The gap of these bands, 0.31 eV, is well under HSE06's, 1.05, but HSE06 can overstate the gaps of such compounds, so either may be the nearer.", "The real crystal may be a metal, without these band edges.", "The magnetic cell is twice as large as the crystal's primitive cell. That folds the bands, so the next band can be the same one, brought from another wavevector.", "The remaining notes are on the crystal's structure and ground state.", "Without a U, the gap in r²SCAN of a compound with moments on an open d shell can be several times too narrow."]}, "run_times": {"this_property": ["r²SCAN single point with band energies, 6 runs (14 atoms, 120 k-points, spin-polarised): from 16 s (bands at 1 k-point) to 59 s (bands at 320 k-points) on 16 vCPUs (AMD EPYC), summing to 4.3 min.", "BoltzTraP2, band interpolation and Boltzmann transport (14 atoms, 12 bands, 611 irreducible k-points): 16 s on 4 vCPUs (AMD EPYC).", "Together these used 69 vCPU-minutes."]}}